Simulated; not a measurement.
{"formula": "Zr6O11", "space_group": "Pmm2", "property": "surface energy and band edges", "of": {"face": "(0 0 1)", "terminations": ["Zr, with O at 1.03 Å, O at 1.56 Å, Zr at 2.59 Å, O at 3.63 Å, O at 4.18 Å, Zr at 5.20 Å, O at 6.24 Å, O at 6.80 Å, Zr at 7.81 Å, O at 8.85 Å, O at 9.43 Å, Zr at 10.44 Å and O at 11.46 Å beneath it as cut", "O, with Zr at 1.05 Å, O at 2.02 Å, O at 2.63 Å, Zr at 3.65 Å, O at 4.66 Å, O at 5.23 Å, Zr at 6.27 Å, O at 7.29 Å, O at 7.85 Å, Zr at 8.89 Å, O at 9.91 Å, O at 10.45 Å and Zr at 11.50 Å beneath it as cut"]}, "method": {"name": "r²SCAN on a slab", "program": "dft"}, "notes": ["The cut breaks 15.5 Zr–O (2.36 Å) bonds per nm², for the two new faces together.", "The slab's two sides differ, so its energy and stress are their means, and any pair of numbers is in the order of the terminations.", "The slab is bare and stoichiometric. A learned potential (PET-OMat) chose its cut."], "caution": "Some of these results are doubtful; see the notes after them.", "values": {"mean_surface_energy_J_per_m2": null, "ionisation_energy_eV": null, "electron_affinity_eV": null}, "structure": {"cell": {"a": 3.587, "b": 3.604, "c": 15.612}, "sites": [["Zr", "1a", 0, 0, 0], ["Zr", "1a", 0, 0, 0.3313], ["Zr", "1a", 0, 0, 0.6645], ["Zr", "1d", 0.5, 0.5, 0.1665], ["Zr", "1d", 0.5, 0.5, 0.4969], ["Zr", "1d", 0.5, 0.5, 0.8319], ["O", "1b", 0, 0.5, 0.0655], ["O", "1b", 0, 0.5, 0.2337], ["O", "1b", 0, 0.5, 0.3972], ["O", "1b", 0, 0.5, 0.5641], ["O", "1b", 0, 0.5, 0.7311], ["O", "1b", 0, 0.5, 0.8984], ["O", "1c", 0.5, 0, 0.1046], ["O", "1c", 0.5, 0, 0.4311], ["O", "1c", 0.5, 0, 0.5989], ["O", "1c", 0.5, 0, 0.7669], ["O", "1c", 0.5, 0, 0.9351]], "relaxed_in": "r²SCAN", "starting_structure": "a calculated one from the Alexandria database", "slab": {"atoms": 34, "thickness_A": 31.2, "surface_cell": {"a": 3.59, "b": 3.6, "gamma": 90.0}}}, "ground_state": {"method": "r²SCAN", "program": "dft", "energy_above_hull_meV_per_atom": 82, "magnetic_order": "none"}, "notes_on_the_results": {"notes": ["As cut, the slab seems to have an electric field inside, from a polar cut or from charge that passes between its sides, and it wasn't relaxed. Another termination of this face needn't have one. Such a field tilts a slab's levels, and makes its energy depend on its thickness. So its figures are unreliable, and none is given as a value.", "The remaining notes are on the crystal's structure and ground state.", "Learned potentials relaxed some other structures of this formula and put them higher, and DFT didn't calculate them, so one may still be lower.", "At its size, the gap in r²SCAN is typically 20 to 40% too narrow, by our tests, and can be under half the real one."], "on_the_method": {"known_error": "None applies, since it gives no value."}}, "run_times": {"this_property": ["The learned potential PET-OMat, first guess at the structure, which DFT may not use (17 atoms): 10 s on 4 vCPUs (AMD EPYC).", "The learned potential PET-OMat, screening and relaxations of candidate slabs, 5 runs (at most 128 atoms): from 70 s (1 face) to 5.3 min (13 faces) on 16 vCPUs, summing to 13 min.", "r²SCAN single point, 23 runs: from 14 s (51 atoms, 10 k-points, cell with vacuum) to 13 min (170 atoms, 32 k-points, cell with vacuum) on 16 vCPUs (AMD EPYC), summing to 35 min.", "r²SCAN single point, 4 runs: from 25 s to 31 s (both of those: 17 atoms, 160 k-points) on 4 vCPUs (AMD EPYC), summing to 1.9 min.", "r²SCAN single point, 2 runs: 20 s (17 atoms, 192 k-points) and 70 s (34 atoms, 80 k-points) on 4 vCPUs (AMD EPYC).", "r²SCAN relaxation in a fixed cell, 8 runs (14 k-points, cell with vacuum): from 29 s (51 atoms, 7 steps) to 4.0 min (85 atoms, 10 steps) on 16 vCPUs (AMD EPYC), summing to 16 min.", "r²SCAN single point with band energies, 4 runs (85 atoms, 16 k-points, cell with vacuum): from 1.8 min to 2.1 min (both of those: bands at 21 k-points) on 16 vCPUs (AMD EPYC), summing to 8.0 min.", "r²SCAN single point with band energies (17 atoms, 98 k-points, bands at 1 k-point): 15 s on 4 vCPUs (AMD EPYC).", "HSE06 single point with band energies (17 atoms, 98 k-points, bands at 6 k-points): 49 s on 16 vCPUs (AMD EPYC).", "HSE06 single point, 4 runs (51 atoms, cell with vacuum): from 62 s (5 k-points) to 3.2 min (10 k-points) on 16 vCPUs, summing to 8.0 min.", "Together these used 22 vCPU-hours.", "These runs were for 6 cuts of its faces together."]}}